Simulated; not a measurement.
{"reaction": "Ga(hfac) + H2O → Ga(OH) + Hhfac", "what": "Exchange of hfac in (hexafluoroacetylacetonato)gallium with H2O, in the gas", "ligands": {"hfac": "hexafluoroacetylacetonato", "OH": "hydroxo"}, "about": "Each species is calculated as one uncharged molecule in vacuum, in its lowest form found, whatever its form in a real solid, liquid or vapour. Molecules are chosen to fill series, and some have never been made.", "series": ["Exchange of hfac in M(hfac) with H2O, in the gas", "Exchange of X in GaX with H2O, in the gas"], "method": {"program": "The DFT code, in Gaussian basis sets, with all electrons and scalar relativity (X2C).", "structures": "Shapes, conformers and spins were searched with the learned potential OrbMol-v2. The lowest few of each spin were then relaxed in PBE0-D3(BJ), which also gave the harmonic vibrations. That used x2c-TZVPPall on C and H, and the energies' basis on other atoms.", "energies": "Single points on those structures, each with a search for lower electronic states, in x2c-TZVPPall (quadruple zeta from K on) with added diffuse functions, and with no counterpoise correction. Open shells are unrestricted, and so is a singlet where that lowers it. Each species has the spin that is lowest in ωB97M-V, which is the main method. ωB97M(2) is a double hybrid.", "CCSD(T)": "On restricted Hartree–Fock orbitals, in x2c-TZVPPall, plus MP2's change on going to x2c-QZVPPall with added diffuse functions. Hf to Hg instead have cc-pwCVTZ-PP and cc-pwCVQZ-PP, with core potentials. The valence is correlated, with any shells just under it, and the rest is frozen. It isn't extrapolated to a complete basis.", "thermal_terms": "An ideal gas at 1 bar, of rigid rotors with PBE0-D3(BJ)'s unscaled harmonic vibrations. The entropy of modes under about 100 cm⁻¹ is damped by Grimme's formula. Only one conformer counts, so entropies and free energies of floppy molecules are rough. All the methods share these terms, and the spin–orbit shift.", "charges_and_bond_orders": "Intrinsic charges and spin populations come from the DFT code's own form of intrinsic atomic orbitals, and bond orders are Wiberg–Mayer indices in similar orbitals.", "spin_orbit_coupling": "Only degenerate radicals' first-order lowering is counted, from their PBE0 orbitals, or for a free atom from the DFT code's built-in PBE atom."}, "check_against_measurements": "This reaction counts as unchecked, as the check had too few cases like it. On 30 measured exchange enthalpies (nearly all the mean, per ligand, of replacing all of a centre's halides, methyls or hydrides with HF or water), ωB97M-V is off by a mean of 5 kJ/mol (11%), and passes the marks that were set beforehand.", "check_of_the_search": "Of 139 random reactions that were searched again, with 2.5 times the effort and other random starts, 0 of 263 species and 2 of 32 saddles came out over 4 kJ/mol lower. The largest fall in a barrier was 41 kJ/mol (13%). The reaction enthalpies moved by a mean of 0.1 kJ/mol (0.04%). That leaves out 1 whose repeat hadn't ended.", "products_less_reactants": {"enthalpy_at_298_K_kJ_per_mol": {"ωB97M-V": 65.5, "PBE0-D3(BJ)": 65.1, "r²SCAN-D4": 65.8, "ωB97M(2)": 64.6, "CCSD(T)": 65.3}, "agreement": "The 5 values agree on its sign. They span 1 kJ/mol, or 2% of ωB97M-V's.", "its_parts_kJ_per_mol": {"ωB97M-V electronic energy": 66.0, "spin–orbit shift": 0.0, "PBE0-D3(BJ) zero-point energy": 3.4, "heating to 298 K": -3.9}, "PBE0-D3(BJ)_entropy_at_298_K_J_per_mol_K": 22, "ωB97M-V_Gibbs_energy_at_1_bar_kJ_per_mol": {"298 K": 59, "500 K": 54, "700 K": 49}, "D3(BJ)_dispersion's_part_of_PBE0's_value_kJ_per_mol": 4.1}, "barrier": {"path": "One step, in the reactant's spin, in which one molecule of the co-reactant binds to the centre, and passes a hydrogen to the leaving ligand's donor atom. No other mechanism was searched, and one may be faster. Any complex of the two reactants isn't calculated here. Where a Lewis acid meets a base such as NH3 or H2O, the barrier from their complex can be higher by 100 kJ/mol or more.", "no_result": "The learned potential OrbMol-v2 found a saddle point, but neither PBE0-D3(BJ) nor ωB97M-V gave one from it that joins these reactants and products. That doesn't show that there is none."}, "species": [{"species": "Ga(hfac)", "name": "(hexafluoroacetylacetonato)gallium", "formula": "C5HF6GaO2", "spin": "singlet", "spins_tried": ["singlet", "triplet"], "starts_relaxed": {"by the learned potential": 30, "by DFT, until clearly higher": 4}, "in_PBE0-D3(BJ)": {"bonds_to_the_centre": [{"ligand": "hfac", "count": 1, "binds": "by 2 of its 2 possible donor atoms", "distances_Å": {"Ga–O": [2.09, 2.091]}, "sum_of_those_bonds'_orders": 0.9, "ligand's_intrinsic_charge_e": -0.49}], "angles_degrees": {"O–Ga–O": [83]}, "centre's_charge_e": {"intrinsic": 0.49, "Bader": 0.78}, "dipole_moment_D": 0.72, "highest_filled_level_eV": -7.71, "orbital_gap_eV": 4.8, "zero_point_energy_kJ_per_mol": 174.9, "entropy_at_298_K_J_per_mol_K": 484, "strongest_harmonic_infrared_bands_[cm⁻¹,km/mol]": [[1202, 492], [1239, 514], [1278, 501], [1502, 240], [1699, 492]], "atoms_Å": "Ga 0.000 0.000 0.000; F 2.874 -3.135 -3.393; C 2.140 -2.029 -3.270; F 2.889 -0.994 -3.645; F 1.110 -2.125 -4.110; C 1.628 -1.813 -1.835; O 0.936 -0.777 -1.700; C 1.963 -2.747 -0.860; C 1.527 -2.601 0.453; C 1.931 -3.667 1.486; F 0.842 -4.230 2.008; F 2.682 -4.635 0.959; F 2.623 -3.102 2.474; O 0.821 -1.683 0.929; H 2.570 -3.595 -1.126"}}, {"species": "H2O", "name": "water", "formula": "H2O", "smiles": "O", "spin": "singlet"}, {"species": "Ga(OH)", "name": "hydroxogallium", "formula": "HGaO", "spin": "singlet", "spins_tried": ["singlet", "triplet"], "starts_relaxed": {"by the learned potential": 14, "by DFT, until clearly higher": 6}, "in_PBE0-D3(BJ)": {"bonds_to_the_centre": [{"ligand": "OH", "count": 1, "distances_Å": {"Ga–O": 1.805}, "bond_order": 0.97, "relaxed_force_constant_N_per_m": 294, "ligand's_intrinsic_charge_e": -0.48}], "centre's_charge_e": {"intrinsic": 0.48, "Bader": 0.7}, "dipole_moment_D": 1.39, "highest_filled_level_eV": -7.16, "orbital_gap_eV": 5.98, "zero_point_energy_kJ_per_mol": 30.0, "entropy_at_298_K_J_per_mol_K": 247, "strongest_harmonic_infrared_bands_[cm⁻¹,km/mol]": [[463, 93], [633, 120], [3922, 51]], "atoms_Å": "Ga 0.000 0.000 0.000; O -0.190 -1.618 -0.779; H 0.450 -2.329 -0.811"}}, {"species": "Hhfac", "name": "hexafluoroacetylacetone (enol)", "formula": "C5H2F6O2", "smiles": "O=C(/C=C(\\O)C(F)(F)F)C(F)(F)F", "spin": "singlet"}], "run_times": ["search over shapes, conformers and spins, with the learned potential OrbMol-v2, 4 runs (3 to 15 atoms): 12 to 109 s each on 4 vCPUs (AMD EPYC, Intel Xeon).", "PBE0-D3(BJ) relaxations and vibrations, in the DFT code, 2 runs (15 atoms): 81 to 594 s each on 8 vCPUs (AMD EPYC).", "single points in four functionals, with PBE0's charges and bond orders, in the DFT code, 2 runs (15 atoms): 58 to 231 s each on 8 vCPUs (AMD EPYC).", "PBE0-D3(BJ) relaxations and vibrations, in the DFT code, 2 runs (3 atoms): 7 to 70 s each on 4 vCPUs (AMD EPYC).", "single points in four functionals, with PBE0's charges and bond orders, in the DFT code, 2 runs (3 atoms): 13 to 30 s each on 4 vCPUs (AMD EPYC).", "CCSD(T) in a triple-zeta basis, and MP2 in a quadruple-zeta one, in the DFT code (15 atoms): 26 s on one H200.", "CCSD(T) in a triple-zeta basis, and MP2 in a quadruple-zeta one, in the DFT code, 2 runs (3 atoms): 3 to 7 s each on 4 vCPUs (AMD EPYC).", "CCSD(T) in a triple-zeta basis, and MP2 in a quadruple-zeta one, in the DFT code (15 atoms): 618 s on 16 vCPUs (AMD EPYC).", "search for the saddle point, with the learned potential OrbMol-v2 (18 atoms): 346 s on 4 vCPUs (AMD EPYC).", "PBE0-D3(BJ) saddle search and vibrations, in the DFT code (18 atoms): 329 s on 8 vCPUs (AMD EPYC).", "ωB97M-V saddle search, relaxations and vibrations, in the DFT code (18 atoms): 450 s on 16 vCPUs (AMD EPYC)."]}